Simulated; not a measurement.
{"material": "amorphous Si₁₉In₁₄As₇Se₆₀", "family": "selector and phase-change alloys", "design": {"base": "Se", "second": "Si", "second_percent": 19, "third": "As", "third_percent": 7, "fourth": "In", "fourth_percent": 14}, "nominal_atomic_percent": {"As": 7.0, "In": 14.0, "Se": 60.0, "Si": 19.0}, "method": "One cell of this glass, which learned potentials quenched from the melt and DFT then relaxed. One cell's values scatter about the glass's. The melts were cooled under a load, which was chosen to bring six trial glasses near their measured densities. So fast a quench leaves more disorder than a real glass has, and the composition may really crystallise or unmix. VASP then calculated the cells in r²SCAN+rVV10 at one k-point, without spin. A cell counts as relaxed if no force is over 0.15 eV/Å. A learned potential proposes how the ions follow a strain or a field, and directions in which it slides are pinned. That can leave one cell's modulus a fifth too high. The moduli are Voigt's averages, an upper bound. Neighbours are counted within 0.4 Å of the sum of their covalent radii but not across four-membered rings, and their means are over the atoms. The mean bond length averages each kind of bond's median. The formation energy is from the elements' crystals and molecules, whose runs had their own cutoff and k-meshes, with no correction. The electrons' responses are plain r²SCAN's. The spectrum is of independent electrons on a finer mesh, with the empty bands raised by HSE06's shift. Tauc's line is fitted where α is 100,000 to 400,000 per cm. The index is at 1550 nm, from that spectrum alone. The index leaves out the defects' absorption, below the Tauc gap or under 0.25 eV in r²SCAN. A nearly gapless cell's index can be a fifth from the others'.", "check_against_measurements": {"summary": "Against measurements on chalcogenide films and glasses, this method's mean error, and its root-mean-square error in a change, were: density 3% low and 4% (32 cases, and 1 with no value); Young's modulus 14% low and 20% (32 cases); index 7% high and 11% (18 cases); dielectric constant κ 4% high and 24% (8 cases, and 2 with no value); Tauc gap 22% low and 29% (27 cases). Over amorphous materials of all sorts, they were 1% high and 2% for 50 bond lengths, and 1% high and 13% for 53 coordination numbers. Between like materials the Tauc gap did no better than predicting no change. There were too few cases to judge dielectric constant κ. No formation energy or thermal conductivity was compared.", "properties": {"density": {"bar": "met", "least_change_taken_as_resolved": "10%"}, "Young's modulus": {"bar": "missed, with an error in a change of 20%, against a bar of 13% and 44% for predicting no change", "least_change_taken_as_resolved": "22%"}, "refractive index": {"bar": "missed, with an error in a change of 11%, against a bar of 3.5% and 22% for predicting no change", "least_change_taken_as_resolved": "13%"}, "mean bond length": {"bar": "missed, with an error in a change of 2.7% among films, against a bar of 2% and 22% for predicting no change", "least_change_taken_as_resolved": "4%"}, "mean coordination number": {"bar": "missed, with an error in a change of 13% (15% among films), against a bar of 10% and 69% for predicting no change", "least_change_taken_as_resolved": "17%"}}, "failed": {"Tauc gap, between like materials": "an error in a change of 29%, against a bar of 9% and 24% for predicting no change"}}, "atoms_in_the_cell": {"As": 7, "In": 13, "Se": 59, "Si": 19}, "density_g_per_cm3": 4.024, "youngs_modulus_gpa": 17.948, "mean_coordination": 2.959, "mean_bond_length_angstrom": 2.453, "formation_energy_ev_per_atom": -0.404, "bulk_modulus_gpa": 14.226, "shear_modulus_gpa": 6.958, "failures": [], "structure_from_the_learned_potential": {"cubic_cell_side_angstrom": 14.402, "positions_angstrom": {"As": [[4.137, 2.202, 6.749], [6.272, 9.069, 14.351], [6.003, 2.178, 5.181], [1.125, 9.294, 8.659], [6.452, 4.482, 6.119], [13.275, 13.427, 5.983], [3.942, 4.658, 6.531]], "In": [[13.983, 2.502, 7.169], [5.833, 1.558, 8.717], [9.813, 1.535, 5.393], [8.959, 10.214, 2.091], [11.392, 6.476, 9.394], [2.537, 0.076, 7.284], [7.028, 9.762, 6.563], [0.934, 4.444, 11.475], [5.029, 8.27, 10.339], [2.687, 1.62, 10.762], [10.238, 11.947, 5.372], [7.891, 5.474, 0.364], [10.814, 2.16, 13.967]], "Se": [[3.541, 5.125, 4.168], [2.692, 12.153, 6.221], [0.771, 0.992, 8.93], [14.049, 8.444, 3.176], [13.541, 4.684, 9.516], [5.962, 5.429, 13.077], [9.997, 4.648, 1.601], [7.561, 8.691, 10.697], [3.626, 7.169, 1.369], [11.425, 2.001, 7.634], [3.209, 4.097, 10.421], [3.383, 7.963, 12.286], [11.436, 10.868, 2.012], [9.413, 4.12, 5.077], [11.925, 7.06, 0.374], [12.172, 10.31, 5.712], [12.753, 11.112, 12.434], [6.474, 3.225, 10.534], [0.655, 4.574, 6.17], [6.657, 7.5, 3.658], [4.707, 10.57, 2.991], [10.688, 13.939, 13.717], [8.468, 8.223, 0.277], [11.771, 4.073, 12.444], [9.118, 5.283, 9.37], [12.522, 13.873, 10.078], [4.263, 12.041, 13.893], [3.912, 1.539, 13.685], [12.006, 10.336, 9.06], [2.003, 7.149, 7.939], [4.173, 14.157, 9.692], [6.52, 3.988, 2.324], [0.355, 0.787, 5.315], [9.303, 11.816, 11.032], [12.672, 7.304, 7.283], [4.548, 9.081, 6.139], [3.281, 10.294, 9.447], [5.674, 6.356, 8.734], [10.68, 7.587, 3.729], [9.844, 13.032, 7.716], [11.315, 7.772, 11.61], [7.993, 11.115, 4.445], [8.236, 2.783, 13.757], [0.5, 6.158, 13.261], [12.632, 1.732, 1.414], [0.425, 8.381, 10.743], [7.741, 12.17, 0.88], [8.752, 1.182, 2.941], [11.562, 14.046, 4.393], [9.637, 1.271, 10.646], [4.872, 14.028, 2.33], [8.774, 8.014, 7.168], [6.194, 11.777, 8.047], [0.476, 1.882, 12.373], [13.197, 4.83, 3.331], [7.411, 0.803, 6.604], [6.978, 14.147, 12.3], [1.32, 14.085, 0.773], [1.516, 3.464, 1.378]], "Si": [[12.513, 6.857, 2.568], [3.577, 13.967, 0.467], [12.774, 9.352, 10.976], [12.991, 5.185, 13.982], [4.87, 7.238, 13.797], [7.729, 1.832, 11.751], [5.297, 8.553, 2.072], [8.734, 3.417, 3.039], [12.054, 9.435, 3.662], [11.805, 14.127, 7.904], [5.794, 5.395, 4.018], [11.547, 11.884, 10.658], [0.025, 5.996, 7.812], [5.556, 12.031, 1.409], [7.802, 7.127, 9.04], [13.605, 3.738, 1.36], [1.689, 1.757, 14.305], [9.248, 13.851, 12.013], [4.213, 10.923, 7.382]]}}, "structure_relaxed_by_dft": {"cubic_cell_side_angstrom": 14.383, "positions_angstrom": {"As": [[4.059, 2.434, 7.011], [6.273, 8.978, 14.314], [5.784, 2.218, 5.269], [1.102, 9.585, 8.67], [6.845, 4.359, 6.127], [13.464, 13.585, 5.949], [3.308, 4.799, 6.882]], "In": [[14.085, 2.628, 7.388], [5.804, 1.615, 8.902], [9.702, 1.156, 5.602], [8.99, 9.99, 2.054], [11.229, 6.34, 9.174], [2.567, 0.143, 7.401], [7.172, 9.799, 6.59], [0.911, 4.461, 11.524], [4.92, 8.089, 10.286], [2.729, 1.654, 10.891], [10.601, 11.946, 4.928], [7.876, 5.357, 0.417], [10.869, 2.019, 13.819]], "Se": [[3.661, 5.326, 4.489], [2.877, 12.249, 6.234], [0.761, 0.981, 9.08], [14.086, 8.338, 2.953], [13.602, 4.773, 9.399], [5.79, 5.273, 13.262], [9.925, 4.55, 1.84], [7.47, 8.435, 10.639], [3.629, 7.176, 1.5], [11.462, 2.139, 7.585], [3.13, 4.149, 10.319], [3.316, 7.881, 12.31], [11.409, 11.0, 2.116], [9.069, 4.062, 5.259], [11.722, 6.94, 0.382], [12.59, 10.414, 5.588], [12.541, 11.0, 12.258], [6.341, 3.248, 10.781], [0.873, 4.687, 6.133], [6.759, 7.52, 3.701], [4.867, 10.588, 2.99], [10.724, 13.794, 13.504], [8.478, 8.064, 0.183], [11.711, 4.04, 12.364], [9.009, 5.047, 9.266], [12.488, 13.772, 9.955], [4.278, 12.056, 13.869], [3.938, 1.651, 13.714], [11.875, 10.23, 8.856], [1.861, 7.532, 7.611], [4.156, 14.137, 9.79], [6.368, 3.964, 2.434], [0.549, 1.028, 5.418], [9.167, 11.861, 10.697], [12.469, 7.059, 6.972], [4.667, 9.135, 6.165], [3.327, 10.306, 9.486], [5.539, 6.183, 8.607], [10.684, 7.728, 3.74], [9.893, 13.261, 7.289], [11.224, 7.616, 11.415], [8.204, 11.046, 4.432], [8.269, 2.69, 13.885], [0.378, 6.224, 13.247], [12.633, 1.67, 1.351], [0.338, 8.367, 10.582], [7.849, 12.021, 0.803], [8.623, 1.069, 3.156], [11.839, 14.212, 4.273], [9.555, 1.338, 10.593], [5.064, 14.044, 2.269], [8.74, 7.826, 7.126], [6.317, 11.737, 8.17], [0.478, 1.913, 12.449], [13.1, 4.801, 3.35], [7.096, 0.788, 6.697], [6.966, 14.11, 12.307], [1.427, 14.129, 0.893], [1.473, 3.553, 1.439]], "Si": [[12.426, 6.822, 2.54], [3.672, 13.997, 0.478], [12.613, 9.254, 10.792], [12.894, 5.138, 13.946], [4.796, 7.173, 13.857], [7.704, 1.837, 11.842], [5.363, 8.538, 2.104], [8.539, 3.31, 3.111], [12.222, 9.466, 3.608], [11.906, 14.243, 7.782], [5.92, 5.438, 4.18], [11.42, 11.807, 10.436], [0.006, 6.201, 7.718], [5.668, 12.01, 1.353], [7.699, 6.917, 8.943], [13.531, 3.713, 1.359], [1.713, 1.822, 14.382], [9.204, 13.81, 11.852], [4.328, 10.963, 7.43]]}}, "run_times": ["melt and quench on a learned NEP in LAMMPS, and an anneal on PET-MAD-S 1.6, 6 runs (98 to 102 atoms): 1,033 to 1,262 s each on 4 vCPUs (AMD EPYC).", "r²SCAN+rVV10 relaxation in VASP, 6 runs (98 to 102 atoms): 367 to 1,072 s each on 16 vCPUs (AMD EPYC, Intel Xeon).", "r²SCAN response to a field in VASP, 4 runs (98 to 102 atoms): 942 to 2,856 s each on 16 vCPUs (AMD EPYC, Intel Xeon).", "r²SCAN+rVV10 force constants in VASP, 4 runs (98 to 102 atoms): 541 to 968 s each on 16 vCPUs (AMD EPYC).", "r²SCAN+rVV10 elastic constants in VASP, 6 runs (98 to 102 atoms): 629 to 1,277 s each on 16 vCPUs (AMD EPYC, Intel Xeon).", "HSE06 levels in VASP, 4 runs (98 to 102 atoms): 155 to 253 s each on 16 vCPUs (AMD EPYC, Intel Xeon).", "r²SCAN optical spectrum in VASP, 4 runs (98 to 102 atoms): 356 to 568 s each on 16 vCPUs (AMD EPYC, Intel Xeon)."]}